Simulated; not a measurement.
{"formula": "RbTlSiSe3", "space_group": "C2/m", "property": "orbital make-up of the electronic states", "method": {"name": "r²SCAN+rVV10, with Löwdin's projections of the states", "program": "our DFT code", "known_error": "In our tests on 61 crystals, our DFT code and VASP agreed within 0.05 eV on a centre and 1 point on a share nine times in ten, but another choice of orbitals often changes a share by 10 to 60% of itself, and typically moves a centre by 0.1 eV, or by 0.3 for an early metal's d and 0.7 for a metal's p."}, "notes": ["Our DFT code projects the states on free atoms' orbitals, made orthogonal by Löwdin's method, and our own script averages over energy, so counts and shares are approximate.", "A shell's centre is the mean energy of the middle 80% of its filled states, over all its element's atoms, and its marks are the means around their 10% and 90% points. Its count includes its share of the bonds, so a formally empty shell has one too.", "Energies are from the valence-band top, and states are counted down to −17 eV. A shell may have gaps between its marks, so its centre is a mean and needn't be a level. Weight in a distant band can pull a mark far out, and the centre too.", "The shares of the highest filled and the lowest empty state are means over any states that are degenerate with them. Those within 0.3 eV can differ, since a flatter band nearby can outweigh that state.", "The rest of the states lies in shells that aren't named, such as most elements' outer s, or in no orbital, as between the atoms. Most metals' empty p shells aren't projected on, so their neighbours' counts and shares take in part of that weight.", "These states are calculated without spin–orbit coupling, which would split Rb 4p, Se 4p and Tl 6p.", "The remaining notes are on the crystal's structure and ground state.", "The gap in r²SCAN+rVV10 is typically 20 to 30% too narrow, by our tests."], "values": {"filled_shells": {"Rb 4p": {"electrons_per_atom": 6.0, "centre_eV": -10.47, "lower_mark_eV": -10.6, "upper_mark_eV": -10.3}, "Tl 6s": {"electrons_per_atom": 1.9, "centre_eV": -4.04, "lower_mark_eV": -5.4, "upper_mark_eV": -0.5}, "Tl 6p": {"electrons_per_atom": 1.0, "centre_eV": null, "lower_mark_eV": null, "upper_mark_eV": -0.6}, "Si 3p": {"electrons_per_atom": 2.3, "centre_eV": null, "lower_mark_eV": null, "upper_mark_eV": -2.4}, "Se 4p": {"electrons_per_atom": 4.6, "centre_eV": -1.91, "lower_mark_eV": -5.2, "upper_mark_eV": -0.5}}, "shares_within_0.3_eV_of_the_valence_band_top_percent": {"Se 4p": 75, "Tl 6s": 17, "Tl 6p": 4, "Si 3p": 1, "the rest": 3}, "shares_within_0.3_eV_of_the_conduction_band_bottom_percent": {"Se 4p": 31, "Tl 6p": 25, "Si 3p": 8, "Tl 6s": 1, "the rest": 35}, "shares_of_the_highest_filled_state_percent": {"Se 4p": 68, "Tl 6s": 24, "Tl 6p": 4, "the rest": 3}, "shares_of_the_lowest_empty_state_percent": {"Se 4p": 29, "Tl 6p": 26, "Si 3p": 9, "Tl 6s": 1, "the rest": 35}}, "structure": {"cell": {"a": 13.192, "b": 6.951, "c": 9.683, "beta": 123.89}, "sites": [["Rb", "4i", 0.2045, 0, 0.8269], ["Tl", "4i", 0.3952, 0, 0.6072], ["Si", "4i", 0.1147, 0, 0.1846], ["Se", "4g", 0, 0.2483, 0], ["Se", "4i", 0.108, 0, 0.4093], ["Se", "4i", 0.3044, 0, 0.2421]], "relaxed_in": "r²SCAN+rVV10", "starting_structure": "a calculated one from the Open Quantum Materials Database"}, "ground_state": {"method": "r²SCAN+rVV10", "program": "our DFT code", "energy_above_hull_meV_per_atom": 0, "magnetic_order": "none"}, "notes_on_the_results": {"notes": ["Part of Tl 6p lies far down, among the s bands, which pull its lower mark down to −12.6 eV, and can pull its centre too, which comes out at −3.26 eV, so neither is given as a value.", "Part of Si 3p lies far down, among the s bands, which pull its lower mark down to −12.7 eV, and can pull its centre too, which comes out at −5.76 eV, so neither is given as a value.", "The highest energy at which Rb 4p holds most of the states is −10.55 eV, with no empty range between that and the next filled states.", "The remaining notes are on the crystal's structure and ground state.", "The crystal's relaxation began in space group P-1 with 12 atoms in the primitive cell, and ended within 0.03 Å of the higher symmetry of space group C2/m."]}, "run_times": {"this_property": ["Our DFT code, r²SCAN+rVV10 single point with density of states (12 atoms, 60 k-points, 630-point k-mesh for the density of states): 80 s on 16 vCPUs (Intel Xeon)."]}}